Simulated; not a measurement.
{"material": "amorphous Si₉₃B₇ oxynitride with 23% N", "family": "silicate glasses and oxynitrides", "design": {"base": "Si", "second": "B", "second_percent": 7, "third": null, "third_percent": 0, "fourth": null, "fourth_percent": 0, "nitrogen": 23}, "nominal_atomic_percent": {"B": 2.53, "N": 14.67, "O": 49.12, "Si": 33.67}, "method": "One cell of this glass, which learned potentials quenched from the melt and DFT then relaxed. One cell's values scatter about the glass's. Springs kept the hot anions from pairing. So fast a quench leaves more disorder than a real glass has, and the composition may really crystallise or unmix. VASP then calculated the cells in r²SCAN+rVV10 at one k-point, without spin. A cell counts as relaxed if no force is over 0.15 eV/Å. A learned potential proposes how the ions follow a strain or a field, and directions in which it slides are pinned. That can leave one cell's modulus a fifth too high. The moduli are Voigt's averages, an upper bound. Neighbours are counted within 1.32 times the cation's usual distance to its three nearest anions, and their means are over the cations. The mean bond length averages each kind of bond's median. The formation energy is from the elements' crystals and molecules, whose runs had their own cutoff and k-meshes, with no correction. The electrons' responses are plain r²SCAN's. The spectrum is of independent electrons on a finer mesh, with the empty bands raised by HSE06's shift. Tauc's line is fitted where α is 30,000 to 200,000 per cm, and no gap is given where it ends well below the cells' lowest transitions. The index is at 633 nm, from ε∞ in a finite field, with that spectrum's dispersion.", "check_against_measurements": {"summary": "Against measurements on dense films and bulk glasses of oxides and oxynitrides, this method's mean error, and its root-mean-square error in a change, were: density 1% low and 5% (45 cases); Young's modulus 18% low and 21% (29 cases); index 1% high and 3% (34 cases); dielectric constant κ 3% low and 37% (76 cases); Tauc gap 13% low and 23% (31 cases, and 1 with no value). Over amorphous materials of all sorts, they were 1% high and 2% for 50 bond lengths, and 1% high and 13% for 53 coordination numbers. No formation energy or thermal conductivity was compared.", "properties": {"density": {"bar": "met", "least_change_taken_as_resolved": "12%"}, "Young's modulus": {"bar": "missed, with an error in a change of 21% (23% among films), against a bar of 11% and 64% for predicting no change", "least_change_taken_as_resolved": "26%"}, "refractive index": {"bar": "missed, with an error in a change of 4.1% among films, against a bar of 3.5% and 19% for predicting no change", "least_change_taken_as_resolved": "7%"}, "dielectric constant κ": {"bar": "missed, with an error in a change of 37% (45% among films), against a bar of 15% and 90% for predicting no change", "least_change_taken_as_resolved": "45%"}, "Tauc gap": {"bar": "missed, with an error in a change of 23%, against a bar of 9% and 39% for predicting no change", "least_change_taken_as_resolved": "26%"}, "mean bond length": {"bar": "missed, with an error in a change of 2.7% among films, against a bar of 2% and 22% for predicting no change", "least_change_taken_as_resolved": "4%"}, "mean coordination number": {"bar": "missed, with an error in a change of 13% (15% among films), against a bar of 10% and 69% for predicting no change", "least_change_taken_as_resolved": "17%"}}}, "caution": "Some of these results are doubtful; see the notes after them.", "atoms_in_the_cell": {"B": 3, "N": 15, "O": 50, "Si": 34}, "density_g_per_cm3": 2.457, "youngs_modulus_gpa": 103.57, "mean_coordination": 3.892, "mean_bond_length_angstrom": 1.64, "formation_energy_ev_per_atom": -2.442, "static_dielectric_constant": 4.644, "refractive_index": 1.598, "tauc_gap_ev": 6.248, "bulk_modulus_gpa": 63.289, "shear_modulus_gpa": 42.196, "electronic_dielectric_constant": 2.516, "hse06_gap_between_levels_at_gamma_ev": 5.377, "failures": [], "structure_from_the_learned_potential": {"cubic_cell_side_angstrom": 11.051, "positions_angstrom": {"B": [[5.313, 9.421, 10.17], [10.088, 3.664, 3.909], [4.131, 8.136, 3.683]], "N": [[4.405, 8.4, 10.623], [10.988, 10.001, 0.476], [8.128, 2.128, 8.971], [6.4, 2.04, 0.341], [5.529, 6.925, 8.292], [6.61, 8.991, 9.508], [4.119, 4.332, 7.381], [3.838, 2.082, 6.457], [0.336, 5.208, 7.331], [0.067, 4.374, 4.672], [3.931, 5.777, 9.706], [2.929, 2.234, 9.196], [3.146, 0.773, 3.928], [2.315, 6.791, 0.684], [5.482, 1.3, 4.39]], "O": [[5.547, 2.4, 8.7], [7.004, 10.189, 4.321], [8.442, 5.472, 0.868], [1.48, 2.786, 3.109], [9.902, 5.783, 9.176], [8.745, 4.072, 7.216], [6.937, 4.288, 10.017], [3.25, 6.779, 6.901], [5.33, 8.285, 4.323], [11.034, 7.683, 1.963], [0.689, 1.16, 5.077], [6.39, 9.058, 6.703], [5.446, 3.914, 4.993], [9.106, 9.978, 9.48], [4.521, 2.565, 2.183], [9.651, 1.567, 6.791], [9.644, 4.13, 2.718], [1.877, 8.979, 6.714], [9.591, 2.464, 4.311], [5.215, 0.115, 1.924], [8.84, 8.374, 0.378], [5.122, 10.755, 10.424], [10.459, 1.065, 10.144], [0.895, 0.219, 2.615], [9.469, 3.167, 0.242], [2.489, 9.659, 1.067], [9.21, 9.48, 2.688], [6.009, 4.571, 1.371], [9.467, 10.952, 4.789], [0.856, 7.681, 8.784], [1.377, 5.275, 9.694], [10.358, 8.69, 6.935], [1.921, 1.168, 0.478], [3.001, 8.076, 4.447], [2.591, 3.892, 0.363], [9.583, 6.33, 5.783], [0.001, 5.309, 0.895], [2.847, 4.259, 4.842], [1.078, 6.823, 5.376], [4.553, 10.375, 5.779], [7.301, 2.345, 6.01], [7.006, 2.89, 3.105], [6.335, 6.661, 10.985], [4.091, 8.071, 2.322], [8.146, 7.552, 7.62], [8.615, 8.459, 5.043], [0.558, 10.221, 8.751], [7.418, 10.534, 0.49], [10.553, 3.248, 8.91], [1.638, 5.545, 2.884]], "Si": [[1.544, 1.244, 3.693], [1.567, 4.244, 3.851], [7.97, 9.404, 10.486], [10.548, 10.534, 9.946], [10.02, 8.863, 1.413], [9.611, 2.378, 9.872], [0.943, 6.386, 1.676], [5.12, 6.97, 9.971], [2.365, 7.662, 5.87], [4.541, 1.145, 2.992], [0.01, 5.675, 5.757], [10.009, 4.529, 8.098], [6.703, 2.689, 9.778], [6.051, 0.36, 0.541], [9.157, 7.769, 6.372], [1.333, 10.791, 1.132], [4.048, 2.708, 8.091], [3.288, 8.248, 0.911], [0.652, 8.944, 7.771], [6.672, 8.126, 7.978], [2.616, 5.42, 10.686], [5.848, 9.501, 5.261], [10.129, 1.267, 5.269], [6.039, 3.026, 1.768], [8.366, 2.472, 7.238], [8.573, 9.786, 4.149], [6.979, 5.25, 0.268], [4.162, 5.91, 7.952], [4.165, 0.838, 5.369], [6.43, 2.647, 4.647], [2.491, 2.431, 10.7], [0.426, 6.148, 8.777], [4.036, 3.711, 5.798], [9.684, 4.496, 1.157]]}}, "structure_relaxed_by_dft": {"cubic_cell_side_angstrom": 11.053, "positions_angstrom": {"B": [[5.305, 9.428, 10.171], [10.093, 3.667, 3.916], [4.139, 8.135, 3.676]], "N": [[4.396, 8.406, 10.62], [10.982, 9.999, 0.471], [8.12, 2.129, 8.98], [6.387, 2.05, 0.34], [5.527, 6.934, 8.294], [6.608, 8.994, 9.512], [4.1, 4.34, 7.378], [3.838, 2.09, 6.457], [0.346, 5.202, 7.334], [0.078, 4.372, 4.675], [3.939, 5.772, 9.707], [2.919, 2.242, 9.194], [3.145, 0.772, 3.93], [2.313, 6.795, 0.679], [5.481, 1.301, 4.396]], "O": [[5.539, 2.422, 8.703], [7.006, 10.192, 4.323], [8.439, 5.469, 0.878], [1.475, 2.775, 3.109], [9.912, 5.795, 9.171], [8.76, 4.063, 7.209], [6.939, 4.301, 10.019], [3.269, 6.789, 6.884], [5.334, 8.28, 4.33], [11.034, 7.681, 1.961], [0.691, 1.156, 5.085], [6.402, 9.062, 6.702], [5.453, 3.913, 5.003], [9.104, 9.981, 9.473], [4.513, 2.569, 2.192], [9.653, 1.554, 6.804], [9.656, 4.129, 2.721], [1.883, 8.992, 6.706], [9.592, 2.469, 4.33], [5.219, 0.12, 1.923], [8.838, 8.374, 0.373], [5.119, 10.767, 10.419], [10.46, 1.066, 10.144], [0.889, 0.208, 2.619], [9.468, 3.159, 0.252], [2.49, 9.664, 1.082], [9.215, 9.475, 2.688], [5.995, 4.577, 1.367], [9.467, 10.954, 4.786], [0.881, 7.677, 8.772], [1.39, 5.272, 9.693], [10.362, 8.69, 6.944], [1.913, 1.162, 0.478], [3.005, 8.082, 4.437], [2.593, 3.889, 0.368], [9.593, 6.325, 5.791], [0.002, 5.304, 0.882], [2.857, 4.265, 4.827], [1.086, 6.825, 5.383], [4.552, 10.375, 5.783], [7.296, 2.337, 6.023], [6.999, 2.891, 3.107], [6.338, 6.675, 10.989], [4.099, 8.065, 2.314], [8.147, 7.547, 7.623], [8.622, 8.462, 5.05], [0.563, 10.227, 8.75], [7.422, 10.548, 0.484], [10.546, 3.252, 8.924], [1.629, 5.538, 2.874]], "Si": [[1.543, 1.234, 3.696], [1.57, 4.239, 3.843], [7.967, 9.409, 10.485], [10.547, 10.535, 9.942], [10.018, 8.861, 1.409], [9.604, 2.376, 9.879], [0.942, 6.385, 1.664], [5.12, 6.976, 9.973], [2.373, 7.673, 5.861], [4.541, 1.144, 2.997], [0.022, 5.67, 5.759], [10.015, 4.531, 8.098], [6.697, 2.702, 9.781], [6.049, 0.368, 0.537], [9.162, 7.765, 6.377], [1.325, 10.788, 1.133], [4.038, 2.717, 8.092], [3.287, 8.25, 0.908], [0.662, 8.949, 7.769], [6.676, 8.13, 7.982], [2.624, 5.415, 10.69], [5.85, 9.503, 5.264], [10.131, 1.262, 5.279], [6.032, 3.032, 1.77], [8.365, 2.463, 7.248], [8.576, 9.785, 4.147], [6.976, 5.262, 0.274], [4.165, 5.916, 7.951], [4.162, 0.837, 5.375], [6.433, 2.641, 4.653], [2.488, 2.427, 10.702], [0.442, 6.143, 8.773], [4.035, 3.719, 5.797], [9.685, 4.494, 1.162]]}}, "notes_on_the_results": {"known_limit": "Over the 6 cells of amorphous Si₉₃B₇ oxynitride with 23% N, 4 of the 15 B atoms have only two neighbours. The learned potential's fast quench often leaves such atoms, so boron's coordination here, and the properties that depend on it, needn't be a real glass's."}, "run_times": ["melt and quench on the learned potential PET-MAD-S 1.6 (with VASP's single points, to correct its pressure), 6 runs (97 to 102 atoms): 3,962 to 10,082 s each on 4 vCPUs (AMD EPYC, Intel Xeon).", "r²SCAN+rVV10 relaxation in VASP, 6 runs (97 to 102 atoms): 187 to 531 s each on 16 vCPUs (AMD EPYC, Intel Xeon).", "r²SCAN response to a field in VASP, 4 runs (97 to 102 atoms): 706 to 1,552 s each on 16 vCPUs (AMD EPYC, Intel Xeon).", "r²SCAN+rVV10 force constants in VASP, 4 runs (97 to 102 atoms): 373 to 875 s each on 16 vCPUs (AMD EPYC, Intel Xeon).", "r²SCAN+rVV10 elastic constants in VASP, 6 runs (97 to 102 atoms): 629 to 1,035 s each on 16 vCPUs (AMD EPYC, Intel Xeon).", "HSE06 levels in VASP, 4 runs (97 to 102 atoms): 156 to 206 s each on 16 vCPUs (AMD EPYC, Intel Xeon).", "r²SCAN optical spectrum in VASP, 4 runs (97 to 102 atoms): 303 to 584 s each on 16 vCPUs (AMD EPYC, Intel Xeon).", "r²SCAN response to a field in VASP (again, by damped steps, as the Born charges had missed their sum rule) (97 atoms): 2,563 s on 16 vCPUs (Intel Xeon)."]}